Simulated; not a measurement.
{"material": "amorphous Al₃₈B₃₇Si₂₅ oxide", "nominal_atomic_percent": {"Al": 14.48, "B": 14.1, "O": 61.9, "Si": 9.52}, "how_its_cells_were_made": "The learned potential PET-MAD-S 1.6 cooled 6 melts of about 98 atoms (starting temperature 4200 to 4500 K) at 110 to 120 K/ps, with its pressure corrected to DFT's, to 45% of their starting temperature, and then to 300 K in a few ps. VASP, in r²SCAN+rVV10 without spin, then relaxed each glass's atoms and volume at 0 K. Springs kept the hot anions from pairing. So fast a quench leaves more disorder than a real glass has, and the composition may really crystallise or unmix.", "caution": "Some of these results are doubtful; see the notes after them.", "cell": "Number 6 of 6. One cell's values scatter about the glass's.", "atoms_in_the_cell": {"Al": 14, "B": 14, "O": 60, "Si": 9}, "structure": {"method": "A learned potential's quench, last relaxed in r²SCAN+rVV10 by our DFT code.", "cubic_cell_side_angstrom": 10.749, "positions_angstrom": {"Al": [[7.86, 3.11, 0.08], [1.68, 6.39, 5.36], [7.49, 5.3, 5.41], [2.79, 8.67, 1.29], [6.15, 8.83, 7.59], [0.33, 5.63, 8.13], [2.11, 3.21, 9.8], [4.02, 1.39, 8.19], [5.62, 3.76, 1.64], [9.51, 6.3, 3.86], [10.34, 9.83, 5.19], [2.35, 3.63, 6.72], [0.65, 3.21, 1.72], [4.57, 0.38, 2.43]], "B": [[5.56, 0.39, 6.45], [8.76, 0.5, 0.76], [9.4, 3.76, 9.2], [7.83, 3.21, 7.44], [4.32, 5.4, 7.57], [0.21, 8.95, 2.65], [1.68, 7.53, 9.77], [1.38, 5.46, 0.17], [3.36, 1.42, 5.33], [1.84, 9.31, 6.36], [0.42, 1.0, 10.66], [3.75, 7.76, 6.61], [8.04, 7.22, 1.68], [4.47, 6.4, 1.51]], "O": [[3.69, 3.44, 10.46], [0.38, 6.46, 4.31], [1.33, 10.07, 5.39], [9.11, 6.59, 2.2], [10.11, 9.17, 3.55], [0.82, 0.16, 9.67], [1.08, 8.81, 1.78], [4.17, 0.94, 6.38], [4.06, 4.42, 6.54], [8.04, 2.01, 6.85], [7.73, 8.47, 7.06], [9.13, 0.27, 5.28], [5.77, 10.6, 7.64], [4.34, 3.59, 4.14], [2.55, 2.63, 8.17], [1.08, 2.22, 0.15], [3.85, 6.63, 7.36], [3.44, 0.31, 9.38], [3.7, 1.11, 4.0], [5.05, 6.63, 0.27], [7.84, 2.26, 4.16], [1.13, 4.8, 1.28], [8.39, 10.09, 1.36], [5.99, 7.89, 8.99], [9.45, 3.84, 10.57], [10.33, 3.99, 8.27], [7.88, 1.4, 0.3], [8.11, 3.27, 8.83], [4.76, 8.58, 6.45], [7.62, 7.06, 0.37], [4.77, 5.19, 2.11], [2.01, 2.77, 2.72], [8.57, 4.7, 4.07], [1.18, 7.19, 8.62], [9.92, 2.98, 2.56], [2.04, 9.76, 7.63], [7.31, 8.08, 2.51], [6.03, 9.13, 0.51], [8.51, 6.76, 5.33], [3.64, 7.35, 2.01], [6.38, 0.61, 5.43], [10.24, 8.54, 6.31], [1.45, 4.84, 9.66], [10.13, 0.72, 0.71], [4.64, 2.24, 2.05], [5.86, 5.61, 4.96], [6.17, 3.75, 10.67], [2.42, 8.0, 6.08], [5.31, 2.45, 8.54], [3.17, 5.92, 4.62], [3.39, 10.23, 1.64], [2.43, 2.35, 5.54], [1.66, 6.81, 0.19], [2.35, 8.77, 10.1], [6.13, 10.54, 2.73], [1.42, 5.13, 6.69], [9.57, 6.45, 7.71], [4.88, 5.04, 8.72], [7.39, 3.55, 1.96], [7.45, 4.31, 6.8]], "Si": [[7.91, 1.25, 5.43], [4.41, 5.01, 4.91], [9.02, 7.59, 6.73], [2.17, 10.15, 9.18], [3.48, 2.62, 3.19], [6.93, 9.51, 1.82], [8.49, 3.33, 3.16], [5.0, 3.65, 9.55], [6.19, 7.67, 10.54]]}}, "density": {"method": "The volume that VASP's r²SCAN+rVV10 gave after the learned potential's quench.", "known_error": "It was 4% from the measured density (root mean square) in 45 oxide glasses and dense films.", "g_per_cm3": 2.33}, "thermal_conductivity": {"method": "Calculated by the harmonic theory of Allen and Feldman, in r²SCAN+rVV10 without spin, by our plane-wave PAW DFT code. That relaxed the cell's atoms again at its volume, to 0.003 eV/Å, and found its force constants by perturbation theory, at 500 eV and Γ. They were interpolated to 4×4×4 wavevectors, with the long-ranged forces of the Born charges. A mode's diffusivity sums its couplings to the others by the heat flux, and we gave that sum's delta function a Gaussian's standard deviation of 1.7 meV, which is four spacings of the lower half of the modes. The modes have Bose–Einstein statistics, and the structure is frozen at every temperature. Anharmonicity, the long free paths of sound waves, any electrons' heat and a film's interfaces are left out.", "known_error": "It usually reads low, and it failed its check on films. For about 55 bulk oxide glasses at room temperature, it gave a median 0.8 of the measured value, and 0.65 to 1.1 for eight in ten. About a quarter of those were measured as diffusivities, which we multiplied by our own heat capacities. For 19 oxide and nitride films the median was 0.8 too, but that range was 0.5 to 1.6, and it predicted the changes between one laboratory's films no better than assuming none. In–Zn and In–Ga–Zn oxides read 0.45 to 0.75, and no oxide of Hf or Zr could be checked. Other temperatures are nearly unchecked, and the cold values can be much lower still, as Si₃N₄'s was at 100 K.", "cautions": ["Some of these results are doubtful; see the notes after them."], "at_300_k_w_per_m_k": 0.839, "along_x_y_and_z_at_300_k_w_per_m_k": [0.837, 0.824, 0.856], "by_temperature_w_per_m_k": {"100 K": 0.423, "150 K": 0.581, "200 K": 0.694, "250 K": 0.777, "300 K": 0.839, "400 K": 0.924, "500 K": 0.978, "600 K": 1.01}, "notes_on_the_results": {"cautions": ["In this cell, some interpolated modes away from Γ are imaginary, and are left out."]}}, "dielectric_response": {"method": "Perturbation theory in r²SCAN+rVV10 by our DFT code, on a shifted 2×2×2 mesh, with the ions' part from the harmonic modes at Γ. One soft mode can dominate that part in a cell.", "known_error": "These weren't themselves checked against measurements. In 356 oxide cells both constants were a median 2% above those of a method in VASP, whose static constant erred by about 25% against measured oxides. That one was 1.6 to 1.8 times too high for five of nine films with much La or Zr, and only 0.4 to 0.6 of the four highest measured constants, those of Nb₂O₅, SrTa₂O₆, LaLuO₃ and a bismuth borate.", "electronic_dielectric_constant": 2.34, "static_dielectric_constant": 5.83, "mean_born_charges_e": {"Al": 2.75, "B": 2.15, "O": -1.62, "Si": 3.18}}, "notes_on_the_results": {"caution": ["In this cell, as last relaxed in r²SCAN+rVV10 by our DFT code, boron has only two neighbours within 2 Å at 1 of 14 sites. The learned potential's fast quench often leaves such atoms, which a real glass needn't have. In r²SCAN+rVV10, cells with them typically have a harmonic mode at 1,800 to 2,100 cm⁻¹, which cells without them lack."]}, "run_times": ["r²SCAN+rVV10 relaxation, perturbation theory with a field and Allen–Feldman sums in our DFT code (97 atoms): 323 s on 16 vCPUs (AMD EPYC)."]}